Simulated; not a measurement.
{"material": "amorphous SiO₂/largely crystalline HfO₂ with an oxide layer of 75% P and 25% Pa", "family": "dipole layers between amorphous silica and largely crystalline hafnia", "design": {"dopant": "P", "codopant": "Pa", "share": 25}, "added_cations_1e14_per_cm2": {"P": 5.44, "Pa": 1.81}, "method": "Learned potentials made this structure. NEP89 quenched the two films, and PET-MAD relaxed them, and then, with every mass set to 25 u, melted the middle of the stack at 5000 K, held it at 3200 K for 4.5 ps, cooled it to 1400 K in 9 ps and then to 100 K, and relaxed it. r²SCAN at 500 eV (PAW, Γ point, dipole correction) then relaxed it for up to 12 steps, towards 0.12 eV/Å. Atoms tagged 0 stayed where the potentials put them, and those tagged 2 moved as one body. The undoped stacks' and crystalline oxides' values were calculated beforehand in the DFT code, with the same PAW files. A threshold shift is the vacuum step of a blank, which is the same stack with a layer of HfO₂, less this stack's. In trials with P alone, no chain of bonds joined the silica to the hafnia in 3 of 16 cells. The shift of such a cell is that of two separate faces with the oxide between them, and not of a bonded gate stack.", "check_against_measurements": "This method missed its check: for six elements, differences between mean shifts were 0.32 V off, where 0.25 was allowed and predicting no change gives 0.44. That supports a large change's direction, and not its size. The other quantities are unchecked. No measured shift was compared for P. No measured shift was compared for Pa.", "limits": "There is no silicon channel, gate metal or fixed charge, and the layer was put at the interface by hand. The potentials have no explicit long-range electrostatics. PET-MAD's energies favour large dipoles more than r²SCAN's do, so it probably exaggerates differences between layers. The slab's free faces can set its gap. The melt's height is fixed by an assumed volume for each oxide, which the added thickness mostly repeats.", "note": "This is one small glass. Its step scatters from glass to glass by 0.6 to 1.2 V, depending on the layer, so only the mean of many is a prediction. A state's shares are as the DFT code divides it among the atoms, and another division would give other shares.", "zero_of_the_shifts": "The blank only adds HfO₂ to HfO₂, which should shift nothing, yet its vacuum step lies 0.26 ± 0.05 V from that of the stack with no layer, for an unknown cause. So the zero of these shifts is unsure by about that much, and those from the blank were mostly more negative than the measured ones.", "threshold_shift_of_all_cells_V": {"mean": -0.594, "standard_error": 0.094, "cells": 126, "mean_from_the_stack_with_no_layer": -0.326}, "r2SCAN": {"vacuum_step_hafnia_less_silica_eV": 0.073, "slab_gap_eV": 2.076, "highest_filled_state_shares": {"O": 0.94, "Si": 0.0, "Hf": 0.06, "P": 0.0, "Pa": 0.0}, "lowest_empty_state_shares": {"O": 0.1, "Si": 0.0, "Hf": 0.0, "P": 0.0, "Pa": 0.89}, "threshold_shift_V": -0.527, "largest_force_left_eV_per_angstrom": 0.107, "dopants": {"P": {"effective_coordination_number": 3.94, "oxygen_bond_angstrom": 1.534, "share_of_its_oxygens_on_Si": 0.22, "share_of_its_oxygens_on_Hf": 0.52}, "Pa": {"effective_coordination_number": 5.39, "oxygen_bond_angstrom": 2.167, "share_of_its_oxygens_on_Si": 0.18, "share_of_its_oxygens_on_Hf": 0.36}}, "Si_O_Si_bridges": 42, "oxygens_on_one_Si": 12, "O_O_bonds": 0}, "structure_from_the_learned_potentials": {"cell_angstrom": [10.5, 10.5, 30.0], "elements": "O O Si Si Si O O O Si O O Si O O Si O Si O Si Si O O O O O Si O Si O O O O Si O Si Si O O Si O O O O Si O O O O O O Si O O Si O O O O O O Si O Si O Si Si O O O Si Si O O O O O O O Hf O O Hf O Hf O Hf Hf O Hf O Hf Hf O O Hf O O O Hf O O O O O O Hf O O Hf O O Hf O O Hf O Hf O Hf O Hf Hf Hf O Hf O Hf O O O Hf O O O O O O O O O Hf O O Hf O O O P O O O O O Pa O P O O P Pa P O O O O O P O O O O P", "tags": "1110001110011001101110100001111000000010001001111010111100111110101110002211112111212211122112112221222112211121111121111221221112121211221111121111111111111111111111111111", "positions_angstrom": [[6.398, 0.533, 10.912], [10.344, 2.216, 12.599], [0.705, 6.391, 10.976], [5.177, 0.056, 6.754], [10.236, 8.836, 7.14], [8.065, 0.122, 8.453], [4.64, 2.007, 18.124], [2.052, 9.752, 9.901], [9.348, 3.215, 13.445], [1.141, 4.42, 7.533], [4.697, 5.555, 5.573], [1.282, 4.842, 13.461], [0.69, 6.339, 16.446], [2.021, 5.082, 5.169], [1.091, 3.98, 5.967], [1.408, 7.743, 11.533], [6.473, 0.506, 12.551], [6.965, 6.523, 6.717], [9.084, 10.064, 9.557], [4.812, 4.893, 9.414], [1.12, 6.235, 9.415], [5.476, 10.496, 8.317], [8.039, 6.848, 9.08], [4.266, 1.364, 6.355], [8.49, 2.088, 6.724], [3.159, 6.142, 5.699], [2.283, 10.496, 5.383], [5.246, 0.021, 9.89], [1.232, 5.135, 11.847], [1.47, 1.73, 10.483], [5.469, 4.132, 10.689], [9.384, 10.019, 6.344], [2.674, 8.983, 5.897], [4.204, 9.258, 6.474], [2.622, 1.268, 6.367], [8.585, 3.684, 6.38], [8.774, 4.814, 7.561], [2.877, 6.382, 7.286], [2.411, 0.806, 9.525], [6.706, 0.15, 6.148], [2.934, 7.616, 5.015], [1.292, 8.655, 6.729], [7.268, 7.638, 14.34], [8.154, 0.487, 6.875], [1.854, 2.555, 5.789], [8.493, 8.975, 10.594], [3.218, 4.606, 9.159], [7.835, 10.428, 13.189], [3.942, 0.986, 10.038], [9.471, 7.399, 6.947], [3.481, 3.709, 14.91], [7.084, 4.106, 5.79], [4.561, 7.584, 12.39], [0.23, 1.208, 11.425], [9.542, 0.866, 10.383], [5.08, 8.963, 10.304], [10.009, 3.853, 5.534], [5.543, 4.683, 7.937], [5.969, 1.919, 13.068], [9.595, 6.594, 11.157], [8.304, 7.369, 10.57], [4.817, 6.476, 9.864], [1.745, 9.289, 11.417], [2.164, 1.002, 7.927], [5.378, 7.519, 10.925], [2.068, 5.464, 8.35], [0.419, 2.408, 16.265], [0.637, 10.257, 12.077], [4.558, 4.17, 13.844], [8.352, 6.4, 7.579], [6.032, 5.204, 6.463], [10.206, 9.215, 8.72], [9.484, 3.359, 23.34], [1.978, 10.219, 22.721], [10.207, 1.775, 21.276], [2.769, 3.478, 19.336], [7.578, 3.259, 19.122], [2.606, 5.266, 21.156], [3.421, 8.62, 23.17], [10.207, 8.327, 20.601], [7.49, 4.78, 21.366], [8.352, 9.299, 14.751], [10.063, 8.703, 24.985], [6.1, 3.608, 22.274], [2.009, 1.624, 24.646], [3.19, 1.583, 22.983], [7.234, 4.876, 18.09], [2.212, 1.713, 21.186], [6.116, 3.85, 12.614], [4.238, 3.401, 23.136], [8.796, 1.44, 23.136], [0.731, 10.396, 20.868], [4.631, 7.263, 20.136], [6.92, 4.775, 23.881], [6.139, 10.428, 21.932], [9.251, 4.756, 17.539], [9.875, 7.053, 23.099], [7.322, 7.766, 24.911], [6.046, 6.639, 23.96], [3.029, 4.678, 16.193], [9.989, 10.194, 22.845], [1.614, 3.575, 22.847], [2.09, 8.671, 24.8], [6.97, 2.237, 23.302], [4.966, 1.889, 21.32], [0.736, 6.946, 24.56], [1.832, 6.835, 22.861], [2.378, 8.342, 20.925], [6.467, 6.643, 20.83], [5.124, 5.602, 22.189], [2.002, 5.05, 24.869], [3.703, 1.491, 19.796], [7.29, 8.814, 20.869], [6.074, 0.999, 16.484], [8.612, 8.708, 19.346], [4.708, 10.134, 20.334], [8.829, 5.263, 23.101], [3.107, 9.624, 12.262], [1.122, 3.546, 20.804], [10.244, 4.511, 13.894], [0.866, 6.753, 21.023], [3.133, 5.196, 23.161], [0.621, 3.408, 24.541], [1.191, 5.685, 19.197], [8.492, 8.562, 23.506], [10.005, 1.442, 24.828], [3.622, 8.808, 19.336], [10.333, 5.07, 21.462], [9.78, 10.446, 19.422], [7.489, 10.356, 23.504], [3.614, 5.493, 19.387], [10.025, 5.233, 24.881], [7.683, 1.053, 21.09], [5.506, 8.411, 22.723], [7.579, 6.941, 22.549], [5.517, 5.054, 19.25], [4.051, 6.786, 24.221], [4.417, 0.044, 23.408], [0.037, 3.013, 19.152], [7.693, 6.752, 19.173], [8.788, 1.791, 19.546], [3.316, 7.008, 17.986], [2.289, 10.473, 19.364], [0.797, 10.292, 24.434], [8.101, 3.524, 12.515], [8.857, 2.527, 14.878], [6.986, 9.324, 16.204], [0.174, 7.826, 16.464], [6.826, 5.311, 13.882], [8.766, 1.749, 17.332], [2.119, 3.549, 14.023], [1.525, 8.568, 16.428], [5.386, 9.856, 13.114], [0.629, 4.311, 17.529], [6.897, 7.142, 11.354], [4.181, 8.924, 13.108], [3.653, 8.715, 14.485], [9.608, 0.268, 15.524], [9.554, 1.71, 16.05], [3.042, 6.931, 15.79], [6.644, 6.367, 14.956], [1.994, 6.166, 14.1], [6.087, 3.549, 16.734], [9.775, 8.124, 17.651], [7.212, 10.211, 18.474], [5.128, 6.621, 15.267], [6.259, 10.102, 17.291], [4.903, 9.516, 17.645], [4.109, 2.357, 15.699], [9.914, 8.074, 15.149], [7.266, 5.999, 16.291], [5.239, 2.319, 16.776]]}, "structure_after_r2SCAN": {"cell_angstrom": [10.5, 10.5, 30.0], "elements": "O O Si Si Si O O O Si O O Si O O Si O Si O Si Si O O O O O Si O Si O O O O Si O Si Si O O Si O O O O Si O O O O O O Si O O Si O O O O O O Si O Si O Si Si O O O Si Si O O O O O O O Hf O O Hf O Hf O Hf Hf O Hf O Hf Hf O O Hf O O O Hf O O O O O O Hf O O Hf O O Hf O O Hf O Hf O Hf O Hf Hf Hf O Hf O Hf O O O Hf O O O O O O O O O Hf O O Hf O O O P O O O O O Pa O P O O P Pa P O O O O O P O O O O P", "tags": "1110001110011001101110100001111000000010001001111010111100111110101110002211112111212211122112112221222112211121111121111221221112121211221111121111111111111111111111111111", "positions_angstrom": [[6.4, 0.596, 10.861], [10.346, 2.229, 12.537], [0.686, 6.409, 10.917], [5.177, 0.056, 6.754], [10.236, 8.836, 7.14], [8.065, 0.122, 8.453], [4.661, 2.078, 17.916], [2.055, 9.742, 9.87], [9.32, 3.228, 13.326], [1.141, 4.42, 7.533], [4.697, 5.555, 5.573], [1.253, 4.816, 13.324], [0.663, 6.364, 16.259], [2.021, 5.082, 5.169], [1.091, 3.98, 5.967], [1.408, 7.738, 11.504], [6.471, 0.561, 12.495], [6.965, 6.523, 6.717], [9.08, 10.061, 9.552], [4.796, 4.91, 9.392], [1.104, 6.281, 9.357], [5.476, 10.496, 8.317], [8.026, 6.856, 9.066], [4.266, 1.364, 6.355], [8.49, 2.088, 6.724], [3.159, 6.142, 5.699], [2.283, 10.496, 5.383], [5.241, 0.044, 9.88], [1.202, 5.106, 11.717], [1.468, 1.725, 10.46], [5.472, 4.129, 10.628], [9.384, 10.019, 6.344], [2.674, 8.983, 5.897], [4.204, 9.258, 6.474], [2.622, 1.268, 6.367], [8.585, 3.684, 6.38], [8.774, 4.814, 7.561], [2.877, 6.382, 7.286], [2.411, 0.8, 9.517], [6.706, 0.15, 6.148], [2.934, 7.616, 5.015], [1.292, 8.655, 6.729], [7.19, 7.686, 14.154], [8.154, 0.487, 6.875], [1.854, 2.555, 5.789], [8.476, 8.978, 10.584], [3.204, 4.608, 9.159], [7.845, 10.477, 13.078], [3.934, 0.996, 10.033], [9.471, 7.399, 6.947], [3.455, 3.728, 14.738], [7.084, 4.106, 5.79], [4.543, 7.62, 12.347], [0.225, 1.204, 11.388], [9.538, 0.875, 10.348], [5.096, 8.987, 10.289], [10.009, 3.853, 5.534], [5.543, 4.683, 7.937], [5.956, 1.956, 13.042], [9.584, 6.609, 11.131], [8.285, 7.374, 10.556], [4.787, 6.493, 9.837], [1.732, 9.286, 11.383], [2.164, 1.002, 7.927], [5.367, 7.534, 10.893], [2.068, 5.464, 8.35], [0.382, 2.413, 16.086], [0.612, 10.245, 12.032], [4.509, 4.239, 13.677], [8.352, 6.4, 7.579], [6.032, 5.204, 6.463], [10.206, 9.215, 8.72], [9.452, 3.381, 23.084], [1.947, 10.242, 22.466], [10.196, 1.795, 21.017], [2.681, 3.504, 19.051], [7.542, 3.269, 18.887], [2.568, 5.28, 20.896], [3.389, 8.642, 22.914], [10.137, 8.328, 20.349], [7.441, 4.82, 21.098], [8.349, 9.301, 14.589], [10.031, 8.726, 24.729], [6.064, 3.637, 22.024], [1.977, 1.647, 24.39], [3.158, 1.606, 22.728], [7.236, 4.905, 17.894], [2.192, 1.739, 20.928], [6.116, 3.867, 12.529], [4.206, 3.424, 22.88], [8.764, 1.463, 22.88], [0.705, 10.392, 20.61], [4.56, 7.284, 19.888], [6.888, 4.798, 23.625], [6.105, 10.472, 21.692], [9.228, 4.744, 17.262], [9.843, 7.076, 22.843], [7.29, 7.789, 24.656], [6.014, 6.662, 23.704], [2.996, 4.697, 16.016], [9.958, 10.217, 22.589], [1.582, 3.598, 22.591], [2.058, 8.694, 24.544], [6.93, 2.252, 23.024], [4.927, 1.912, 21.057], [0.704, 6.968, 24.304], [1.801, 6.857, 22.606], [2.288, 8.377, 20.641], [6.411, 6.692, 20.601], [5.08, 5.637, 21.928], [1.97, 5.073, 24.614], [3.666, 1.51, 19.543], [7.241, 8.841, 20.616], [6.054, 1.03, 16.254], [8.557, 8.732, 19.111], [4.642, 10.153, 20.099], [8.797, 5.285, 22.845], [3.091, 9.655, 12.216], [1.08, 3.554, 20.57], [10.219, 4.523, 13.78], [0.814, 6.77, 20.778], [3.101, 5.218, 22.905], [0.589, 3.43, 24.285], [1.157, 5.711, 18.945], [8.46, 8.585, 23.25], [9.973, 1.465, 24.572], [3.571, 8.844, 19.091], [10.299, 5.088, 21.212], [9.743, 10.455, 19.188], [7.457, 10.379, 23.248], [3.576, 5.514, 19.142], [9.994, 5.256, 24.625], [7.663, 1.071, 20.848], [5.474, 8.433, 22.467], [7.545, 6.97, 22.295], [5.466, 5.076, 18.984], [4.019, 6.809, 23.966], [4.385, 0.066, 23.152], [-0.042, 3.088, 18.917], [7.668, 6.773, 18.953], [8.76, 1.805, 19.312], [3.268, 7.043, 17.734], [2.249, 10.504, 19.092], [0.765, 10.315, 24.178], [8.098, 3.536, 12.367], [8.8, 2.52, 14.727], [6.993, 9.355, 16.039], [0.13, 7.842, 16.209], [6.829, 5.322, 13.773], [8.733, 1.714, 17.14], [2.094, 3.518, 13.858], [1.478, 8.585, 16.186], [5.383, 9.904, 13.033], [0.618, 4.329, 17.326], [6.876, 7.128, 11.32], [4.185, 8.973, 13.048], [3.673, 8.765, 14.431], [9.612, 0.261, 15.337], [9.531, 1.698, 15.87], [3.004, 6.951, 15.614], [6.607, 6.415, 14.802], [1.969, 6.142, 13.954], [6.093, 3.588, 16.476], [9.698, 8.178, 17.354], [7.145, 10.294, 18.292], [5.082, 6.625, 15.096], [6.23, 10.151, 17.087], [4.868, 9.569, 17.412], [4.091, 2.38, 15.501], [9.91, 8.041, 14.86], [7.225, 6.112, 16.15], [5.246, 2.36, 16.556]]}, "run_times": ["melt and quench of 2 cells with the learned potential PET-MAD, 64 runs (172 atoms): 2,131 to 17,304 s each on 4 vCPUs (AMD EPYC, Intel Xeon).", "r²SCAN relaxation, 128 runs (172 atoms): 285 to 2,963 s each on 16 vCPUs (AMD EPYC, Intel Xeon).", "HSE06 single point, 4 runs (172 atoms): 396 to 627 s each on 16 vCPUs (AMD EPYC)."]}